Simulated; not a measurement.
{"formula": "SrTeO4", "space_group": "Pbcn", "property": "relaxed structure and formation energy", "method": {"name": "r²SCAN", "program": "our DFT code", "known_error": "On oxides and halides in our tests, it missed measured formation enthalpies by 0.07 eV per atom and volumes by 1% on average. Its competing phases and elements may have used one too. Put on one zero, their energies agreed within 0.13 meV per atom in nine of ten, but about one magnetic run in fifty ended in another state."}, "notes": ["A learned potential took the relaxation's first steps, and DFT finished it. No distortion of lower symmetry was looked for, except any that an order of spins or orbitals brings, so the crystal may be unstable against one.", "The values with spin–orbit coupling rest on a further run, with no atom moved. All the others leave it out. In our tests on six compounds, our DFT code and VASP differed by 0.01 eV per atom on average in the coupling's effect on the formation energy.", "The hull is built from a list of measured and predicted phases of these elements, in the same method. Most of those were relaxed by a learned potential and then loosely by DFT, which in a few left the potential's cell as it was.", "A label such as O1 counts that element's sites, in the structure's order.", "The formation energy is relative to fcc Sr (ferromagnetic in r²SCAN, unlike the real metal; the moments lower that metal by about 8 meV per Sr atom), trigonal Te and O₂ molecules.", "The gap in r²SCAN is typically 20 to 30% too narrow, by our tests."], "values": {"formation_energy_eV_per_atom": -1.962, "energy_above_hull_meV_per_atom": 0, "cohesive_energy_eV_per_atom": 4.53, "band_gap_eV": 3.18, "gap_is_direct": false, "least_direct_gap_eV": 3.2, "density_g_per_cm3": 5.01, "volume_Å3_per_atom": 15.43, "magnetic_order": "none", "formation_energy_with_spin_orbit_eV_per_atom": -1.951, "band_gap_with_spin_orbit_eV": 3.19, "least_direct_gap_with_spin_orbit_eV": 3.21, "dimensions_of_bonding": 3, "is_polar": false, "nearest_neighbours_Å": {"Te–O": 1.85, "Sr–O": 2.5}, "neighbours": {"Sr": "6 O (2 at 2.50, 2 at 2.55 and 2 at 2.57 Å) [SrO₆ octahedron, angles 63 to 101°]", "Te": "6 O (2 at 1.85, 2 at 1.97 and 2 at 2.02 Å) [TeO₆ octahedron, angles 77 to 102°]", "O1": "2 Te at 1.97 and 2.02 Å (103° apart) and 1 Sr at 2.55 Å", "O2": "1 Te at 1.85 Å and 2 Sr at 2.50 and 2.57 Å"}, "lowest_mixture_of_other_formulas": [{"formula": "Sr3Te2O9", "space_group": "P6_3/mmc", "share_of_atoms": 0.778, "formation_energy_eV_per_atom": -2.113, "structure_is_by_analogy": true}, {"formula": "TeO3", "space_group": "R-3c", "share_of_atoms": 0.222, "formation_energy_eV_per_atom": -0.932, "structure_is_from": "the Materials Project"}], "energy_above_that_mixture_meV_per_atom": -112}, "measured": ["Measured at 295 K: a = 5.605 Å, b = 13.181 Å and c = 5.003 Å (Lapasset and Moret, Acta Crystallographica C, 1985; COD 2020520). The relaxed volume is 0.2% larger. In the measured cell, the relaxed fractional coordinates put every atom within 0.02 Å of its measured place.", "Measured: volume 15.40 Å³/atom (295 K, diffraction)."], "structure": {"cell": {"a": 5.6, "b": 13.15, "c": 5.03}, "sites": [["Sr", "4c", 0, 0.1664, 0.25], ["Te", "4c", 0, 0.4302, 0.25], ["O", "8d", 0.1874, 0.4577, 0.5724], ["O", "8d", 0.2143, 0.3333, 0.1314]], "relaxed_in": "r²SCAN", "before_relaxation": {"source": "a measured one from the Crystallography Open Database", "space_group": "Pbcn", "cell": {"a": 5.605, "b": 13.181, "c": 5.003}, "sites": [["Sr", "4c", 0, 0.1655, 0.25], ["Te", "4c", 0, 0.4301, 0.25], ["O", "8d", 0.1855, 0.458, 0.571], ["O", "8d", 0.2153, 0.3333, 0.1322]]}}, "notes_on_the_results": {"notes": ["Through its 6 O, Sr shares an edge with 1 Te, and corners with 4 Sr (Sr–O–Sr 119°) and 6 Te. Through its 6 O, Te shares edges with 1 Sr and 2 Te, and corners with 6 Sr.", "Learned potentials relaxed some other structures of this formula and put them higher, and DFT didn't calculate them. The nearest are in space groups P2/c and P2_1/c, and are estimated to lie about 70 and 120 meV per atom higher.", "The relaxed crystal is itself among the listed phases, one from the Materials Project, and the Materials Project or the COD lists a sample in its space group.", "No moments survive from a start with parallel spins.", "The band gap is indirect, from a point near k = (0, 0.39, 0) to Γ. At their nearest, the two edges' k-points lie 0.19 Å⁻¹ apart. The least direct gap lies at Γ. Here k is in the reciprocal axes of the conventional cell."]}, "run_times": {"relaxation_and_ground_state": ["Our DFT code, r²SCAN single point, 2 runs (24 atoms): 17 s (18 k-points) and 23 s (24 k-points, spin-polarised) on 4 vCPUs (Intel Xeon).", "Our DFT code, r²SCAN single point (24 atoms, 100 k-points): 6 s on 16 vCPUs (AMD EPYC).", "Our DFT code, r²SCAN relaxation (24 atoms, 24 k-points, 6 steps): 10 s on 16 vCPUs (Intel Xeon 6975P-C).", "Our DFT code, r²SCAN single point with band energies, 3 runs (24 atoms, 24 k-points): from 19 s (bands at 16 k-points) to 53 s (bands at 70 k-points) on 4 vCPUs (Intel Xeon), summing to 97 s.", "Our DFT code, r²SCAN+SOC single point with band energies (24 atoms, 18 k-points, bands at 15 k-points): 98 s on 4 vCPUs (Intel Xeon Platinum 8488C).", "Together these used 20 vCPU-minutes."]}}